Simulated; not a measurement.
{"formula": "Cs2US2Cl4", "space_group": "C2/m", "property": "orbital make-up of the electronic states", "method": {"name": "r²SCAN+rVV10, with Löwdin's projections of the states", "program": "our DFT code", "known_error": "In our tests on 61 crystals, our DFT code and VASP agreed within 0.05 eV on a centre and 1 point on a share nine times in ten, but another choice of orbitals often changes a share by 10 to 60% of itself, and typically moves a centre by 0.1 eV, or by 0.3 for an early metal's d and 0.7 for a metal's p."}, "notes": ["Our DFT code projects the states on free atoms' orbitals, made orthogonal by Löwdin's method, and our own script averages over energy, so counts and shares are approximate.", "A shell's centre is the mean energy of the middle 80% of its filled states, over all its element's atoms, and its marks are the means around their 10% and 90% points. Its count includes its share of the bonds, so a formally empty shell has one too.", "Energies are from the valence-band top, and states are counted down to −12 eV, or −17 for Cs 5p, U 6d, S 3p and Cl 3p. A shell may have gaps between its marks, so its centre is a mean and needn't be a level. Weight in a distant band can pull a mark far out, and the centre too.", "In reality the 5f states of U are much changed by spin–orbit coupling and by correlation, which are left out, so their figures are only a rough guide.", "The shares of the highest filled and the lowest empty state are means over any states that are degenerate with them. Those within 0.3 eV can differ, since a flatter band nearby can outweigh that state.", "The rest of the states lies in shells that aren't named, such as most elements' outer s, or in no orbital, as between the atoms. Most metals' empty p shells aren't projected on, so their neighbours' counts and shares take in part of that weight.", "The empty d shell of Cs isn't projected on, so the other atoms' shares take in part of that weight.", "The d shell of U is wide enough to take in part of the neighbours' states, so its weight in the filled states can be too high.", "These states are calculated without spin–orbit coupling, which would split Cs 5p.", "The remaining notes are on the crystal's structure and ground state.", "Where empty 5f levels set the gap, that in r²SCAN+rVV10 can be far narrower than a hybrid functional's, and we haven't tested it against measurement.", "With spin–orbit coupling a gap in r²SCAN+rVV10 is usually too narrow, so it needn't be nearer the real one than the gap without."], "structure": {"cell": {"a": 12.558, "b": 7.398, "c": 5.981, "beta": 90.61}, "sites": [["Cs", "4i", 0.3337, 0, 0.7347], ["U", "2a", 0, 0, 0], ["S", "4i", 0.153, 0, 0.2305], ["Cl", "8j", 0.0853, 0.2535, 0.7595]], "relaxed_in": "r²SCAN+rVV10", "starting_structure": "a calculated one, made by putting other elements into a structure from the Materials Project or the Crystallography Open Database and relaxing it with the learned potential PET-OMat"}, "values": {"filled_shells": {"Cs 5p": {"electrons_per_atom": 6.0, "centre_eV": -6.69, "lower_mark_eV": -6.8, "upper_mark_eV": -6.4}, "U 6d": {"electrons_per_atom": 2.9, "centre_eV": null, "lower_mark_eV": null, "upper_mark_eV": -0.7}, "U 5f": {"electrons_per_atom": 2.7, "centre_eV": -0.92, "lower_mark_eV": -2.2, "upper_mark_eV": -0.1}, "S 3p": {"electrons_per_atom": 4.3, "centre_eV": -0.75, "lower_mark_eV": -2.2, "upper_mark_eV": -0.1}, "Cl 3p": {"electrons_per_atom": 5.4, "centre_eV": -2.25, "lower_mark_eV": -3.3, "upper_mark_eV": -1.2}}, "shares_within_0.3_eV_of_the_valence_band_top_percent": {"S 3p": 54, "Cl 3p": 20, "U 5f": 18, "U 6d": 5, "the rest": 3}, "shares_within_0.3_eV_of_the_conduction_band_bottom_percent": {"U 5f": 91, "Cl 3p": 7, "S 3p": 1, "the rest": 1}, "shares_of_the_highest_filled_state_percent": {"S 3p": 49, "U 5f": 32, "Cl 3p": 13, "U 6d": 1, "the rest": 5}, "shares_of_the_lowest_empty_state_percent": {"U 5f": 100}}, "ground_state": {"method": "r²SCAN+rVV10", "program": "our DFT code", "energy_above_hull_meV_per_atom": 103, "magnetic_order": "none"}, "notes_on_the_results": {"notes": ["Part of U 6d lies far down, among the s bands, which pull its lower mark down to −13.4 eV, and can pull its centre too, which comes out at −4.37 eV, so neither is given as a value.", "The highest energy at which Cs 5p holds most of the states is −6.56 eV, and the next band begins 3.00 eV above that."]}, "run_times": {"this_property": ["Our DFT code, r²SCAN+rVV10 single point with density of states (9 atoms, 80 k-points, 810-point k-mesh for the density of states): 34 s on 16 vCPUs (Intel Xeon)."]}}